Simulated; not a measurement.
{"material": "amorphous Lu₀.₆Hf₀.₄O₁.₇ on GaN", "family": "amorphous insulators on GaN and silicon carbide", "design": {"channel": "GaN", "host": "Lu", "guest": "Hf", "share": 0.4, "nitrogen": 0}, "what": "one cell of amorphous Lu₀.₆Hf₀.₄O₁.₇", "formula": "Hf15Lu22O63", "method": "Quenched from the melt with the learned potential PET-MAD, which also gave the vibrations, and relaxed with its cell in r²SCAN (our DFT code). The gap with vibrations is from one snapshot, so its difference from the gap at rest is noisy. A gap is at Γ. It passes over one filled level for every 20 anions, and up to as many empty ones that are spread over fewer than ten atoms. The optical permittivity is from r²SCAN in VASP.", "check_against_measurements": {"summary": "Barriers for holes were compared with 18 photoemission values from three groups, mostly of simple oxides on GaN. A change of insulator within one group's values was 0.63 eV off, against 1.03 eV for predicting no change, but among the metal oxides alone it was hardly better than predicting no change. Barriers for electrons failed the same check (1.6 eV off, no better than no change), and oxynitrides, the interface's own dipole and the other properties are unchecked.", "properties": {"barrier for holes": {"bar": "missed, with an error in a change of 0.63 eV, where 0.5 was allowed and predicting no change gives 1.03", "least_change_taken_as_resolved": "0.65 eV"}}, "failed": {"barrier for electrons": "an error in a change of 1.63 eV, against a bar of 0.50 and 1.60 for predicting no change"}}, "known_limit": "Against 12 measured cases on GaN and SiC, ten of this method's conduction edges were within about 0.8 eV, as often high as low. MgO's was about 3 eV too low, and that of an oxide of Al and Ti 1.5 eV too high. So a change in the barrier for electrons between insulators was no better than predicting none.", "caveats": ["By our own rule, a cell is partly crystallised if its cations' strongest Bragg peak is over half a perfect crystal's. Glassy ones have 0.15 to 0.4 of it, and some lie between.", "The hybrid's gaps of these glasses can miss those of real films by about 2 eV either way. Silica's is 9.9 eV against a measured 8.9 (Afanas'ev and Stesmans, 2000), and MgO's barriers on GaN are 2.3 eV for holes and 0.1 for electrons, against a measured 1.2 and 2.8 (Supardan and colleagues, 2019)."], "quench_ps": 14.1, "partly_crystallised": false, "density_g_cm3": 9.211, "optical_permittivity_zz": 3.785, "gap_ev": {"r2scan": 4.266, "hse06": 5.393, "dielectric_dependent_pbe0": 6.261, "dielectric_dependent_pbe0_with_vibrations": 6.088}, "cations": {"Hf": {"anions_around": 5.867, "median_bond_angstrom": 2.086}, "Lu": {"anions_around": 6.409, "median_bond_angstrom": 2.242}}, "largest_force_left_ev_angstrom": 0.052, "structure_from_learned_potential": {"lattice_angstrom": [[11.082, 0.0, 0.0], [0.0, 11.082, 0.0], [0.0, 0.0, 11.082]], "sites_fractional": [["O", 0.1152, 0.2856, 0.8768], ["Hf", 0.191, 0.9485, 0.5469], ["Lu", 0.8441, 0.1268, 0.1665], ["Hf", 0.3898, 0.0554, 0.2817], ["O", 0.9526, 0.9945, 0.2836], ["O", 0.5944, 0.0502, 0.8648], ["O", 0.9541, 0.6895, 0.2682], ["Hf", 0.8458, 0.9552, 0.4269], ["Hf", 0.4691, 0.7913, 0.4952], ["Lu", 0.3083, 0.5361, 0.4838], ["O", 0.3379, 0.7056, 0.3804], ["O", 0.4469, 0.4727, 0.3405], ["Hf", 0.2227, 0.1411, 0.8371], ["Lu", 0.2294, 0.8826, 0.0078], ["O", 0.1542, 0.7201, 0.8914], ["O", 0.7116, 0.5897, 0.6004], ["O", 0.1604, 0.1071, 0.6555], ["O", 0.6352, 0.7687, 0.8488], ["Lu", 0.1536, 0.7171, 0.2735], ["O", 0.074, 0.8299, 0.1123], ["Lu", 0.8008, 0.6594, 0.3859], ["Hf", 0.0506, 0.4128, 0.4211], ["O", 0.1161, 0.5059, 0.024], ["O", 0.3091, 0.2225, 0.9886], ["O", 0.8104, 0.1173, 0.5299], ["Lu", 0.1598, 0.3231, 0.0732], ["O", 0.2726, 0.0736, 0.4293], ["Lu", 0.8301, 0.4477, 0.6475], ["O", 0.3448, 0.8806, 0.6234], ["Lu", 0.7411, 0.7693, 0.6858], ["O", 0.8482, 0.7962, 0.5167], ["O", 0.937, 0.5441, 0.4939], ["Lu", 0.5968, 0.4968, 0.4747], ["O", 0.4756, 0.9147, 0.346], ["O", 0.3595, 0.0216, 0.884], ["O", 0.7528, 0.3229, 0.7953], ["O", 0.5847, 0.8614, 0.6142], ["Hf", 0.6671, 0.6622, 0.9848], ["O", 0.582, 0.6854, 0.4002], ["O", 0.7933, 0.9484, 0.7311], ["O", 0.9955, 0.3455, 0.6073], ["Lu", 0.2797, 0.5966, 0.9895], ["Lu", 0.3648, 0.234, 0.5469], ["O", 0.7162, 0.3491, 0.5182], ["O", 0.1664, 0.5931, 0.6239], ["O", 0.4849, 0.2135, 0.352], ["Hf", 0.6571, 0.3659, 0.9516], ["O", 0.1279, 0.8202, 0.4366], ["O", 0.1309, 0.8349, 0.6828], ["Hf", 0.9884, 0.1651, 0.5813], ["O", 0.5524, 0.2894, 0.0894], ["O", 0.8438, 0.7179, 0.0147], ["Lu", 0.7075, 0.1183, 0.7212], ["O", 0.9603, 0.4693, 0.8069], ["O", 0.2716, 0.2551, 0.2307], ["O", 0.5596, 0.1518, 0.5837], ["O", 0.7448, 0.5016, 0.0506], ["O", 0.7142, 0.5055, 0.3097], ["O", 0.9986, 0.9826, 0.5482], ["Hf", 0.4282, 0.3441, 0.2137], ["O", 0.5261, 0.2797, 0.8582], ["O", 0.1125, 0.0065, 0.8975], ["O", 0.2533, 0.9962, 0.1839], ["O", 0.7536, 0.2592, 0.2776], ["O", 0.2953, 0.5277, 0.807], ["Lu", 0.9908, 0.6258, 0.9161], ["Lu", 0.116, 0.1082, 0.2718], ["Lu", 0.4976, 0.8975, 0.7893], ["Lu", 0.0207, 0.7107, 0.5712], ["O", 0.8085, 0.2782, 0.0373], ["Hf", 0.2707, 0.7161, 0.7307], ["Lu", 0.9785, 0.9345, 0.77], ["O", 0.9212, 0.1427, 0.7557], ["Hf", 0.9034, 0.8245, 0.1535], ["O", 0.9765, 0.4088, 0.2535], ["Hf", 0.8104, 0.4083, 0.1994], ["O", 0.312, 0.2784, 0.7298], ["O", 0.4107, 0.6542, 0.6132], ["Hf", 0.6607, 0.1952, 0.4365], ["O", 0.7846, 0.9612, 0.096], ["O", 0.3724, 0.7722, 0.8715], ["Lu", 0.4466, 0.6446, 0.2353], ["O", 0.2134, 0.3664, 0.5183], ["O", 0.1623, 0.5383, 0.3547], ["O", 0.7049, 0.0412, 0.3385], ["O", 0.5002, 0.0479, 0.1318], ["O", 0.0287, 0.1875, 0.122], ["O", 0.2974, 0.7264, 0.1316], ["Lu", 0.1524, 0.4133, 0.7169], ["O", 0.9274, 0.7306, 0.7518], ["O", 0.0354, 0.2194, 0.411], ["O", 0.4541, 0.4077, 0.5733], ["Lu", 0.6273, 0.9122, 0.2042], ["Lu", 0.9257, 0.2872, 0.8809], ["Hf", 0.4763, 0.1411, 0.9724], ["O", 0.5802, 0.7348, 0.121], ["O", 0.5782, 0.5211, 0.8906], ["O", 0.7748, 0.8285, 0.2971], ["O", 0.3814, 0.4863, 0.1137], ["Lu", 0.4497, 0.4273, 0.7627]]}, "structure_after_r2scan": {"lattice_angstrom": [[11.21, -0.024, 0.012], [-0.024, 11.148, -0.022], [0.012, -0.022, 10.869]], "sites_fractional": [["O", 0.1168, 0.2887, 0.88], ["Hf", 0.1905, 0.9486, 0.5473], ["Lu", 0.8446, 0.1268, 0.1692], ["Hf", 0.3922, 0.0524, 0.281], ["O", 0.9531, 0.9948, 0.2844], ["O", 0.5921, 0.0479, 0.8646], ["O", 0.9542, 0.6922, 0.27], ["Hf", 0.8452, 0.9562, 0.429], ["Hf", 0.469, 0.7898, 0.4934], ["Lu", 0.3088, 0.535, 0.4837], ["O", 0.3365, 0.7039, 0.3801], ["O", 0.4482, 0.4724, 0.3381], ["Hf", 0.2216, 0.143, 0.8402], ["Lu", 0.23, 0.8824, 0.0051], ["O", 0.1521, 0.7183, 0.8899], ["O", 0.7158, 0.5915, 0.5984], ["O", 0.1597, 0.1076, 0.6557], ["O", 0.6323, 0.768, 0.8513], ["Lu", 0.1529, 0.7155, 0.2722], ["O", 0.074, 0.8316, 0.1114], ["Lu", 0.7993, 0.6598, 0.3865], ["Hf", 0.0525, 0.4119, 0.4201], ["O", 0.1115, 0.5094, 0.0267], ["O", 0.3106, 0.2238, 0.9924], ["O", 0.8121, 0.1205, 0.5294], ["Lu", 0.1595, 0.3293, 0.0785], ["O", 0.2738, 0.0719, 0.4291], ["Lu", 0.8316, 0.4479, 0.6458], ["O", 0.343, 0.8781, 0.6208], ["Lu", 0.7413, 0.7715, 0.6881], ["O", 0.8502, 0.7974, 0.5178], ["O", 0.9383, 0.5431, 0.493], ["Lu", 0.5966, 0.4962, 0.4753], ["O", 0.4767, 0.9119, 0.343], ["O", 0.3582, 0.0248, 0.8804], ["O", 0.7572, 0.3213, 0.7954], ["O", 0.5845, 0.8588, 0.6136], ["Hf", 0.6696, 0.6599, 0.9857], ["O", 0.5799, 0.6829, 0.3985], ["O", 0.7939, 0.9511, 0.7301], ["O", 0.9952, 0.3451, 0.6055], ["Lu", 0.2744, 0.5964, 0.9896], ["Lu", 0.3638, 0.2332, 0.5461], ["O", 0.7126, 0.3488, 0.5209], ["O", 0.1646, 0.5941, 0.624], ["O", 0.4834, 0.212, 0.3519], ["Hf", 0.6588, 0.3646, 0.9514], ["O", 0.1277, 0.8217, 0.4351], ["O", 0.1304, 0.8363, 0.684], ["Hf", 0.9895, 0.1655, 0.5806], ["O", 0.5511, 0.2927, 0.09], ["O", 0.8425, 0.7199, 0.0164], ["Lu", 0.7077, 0.1209, 0.7241], ["O", 0.9616, 0.469, 0.8078], ["O", 0.2673, 0.2563, 0.2351], ["O", 0.56, 0.1493, 0.5857], ["O", 0.753, 0.5001, 0.046], ["O", 0.7163, 0.5044, 0.3099], ["O", 0.9983, 0.9832, 0.5495], ["Hf", 0.4237, 0.3423, 0.2134], ["O", 0.531, 0.2773, 0.8538], ["O", 0.1135, 0.0075, 0.8983], ["O", 0.2572, 0.9968, 0.1792], ["O", 0.7557, 0.2592, 0.2812], ["O", 0.2953, 0.527, 0.8061], ["Lu", 0.9886, 0.6274, 0.9169], ["Lu", 0.1186, 0.1061, 0.2668], ["Lu", 0.496, 0.8964, 0.7891], ["Lu", 0.0201, 0.7106, 0.5713], ["O", 0.8052, 0.2755, 0.0399], ["Hf", 0.2694, 0.7176, 0.7288], ["Lu", 0.9783, 0.9384, 0.7693], ["O", 0.9245, 0.1429, 0.7591], ["Hf", 0.9053, 0.8272, 0.1552], ["O", 0.9769, 0.4063, 0.251], ["Hf", 0.8118, 0.4066, 0.1997], ["O", 0.3117, 0.2783, 0.7321], ["O", 0.4098, 0.6531, 0.6136], ["Hf", 0.66, 0.1943, 0.4368], ["O", 0.7867, 0.9631, 0.0937], ["O", 0.3677, 0.7758, 0.8731], ["Lu", 0.4448, 0.6433, 0.2329], ["O", 0.2139, 0.3666, 0.5195], ["O", 0.1623, 0.5368, 0.3521], ["O", 0.7055, 0.0407, 0.3377], ["O", 0.5033, 0.0499, 0.1303], ["O", 0.0288, 0.1896, 0.1187], ["O", 0.2976, 0.7283, 0.1307], ["Lu", 0.1521, 0.4138, 0.7187], ["O", 0.926, 0.7318, 0.753], ["O", 0.0395, 0.2179, 0.4083], ["O", 0.4531, 0.4067, 0.5729], ["Lu", 0.6291, 0.9124, 0.2002], ["Lu", 0.928, 0.2872, 0.8856], ["Hf", 0.4754, 0.1426, 0.97], ["O", 0.5822, 0.7316, 0.1224], ["O", 0.5787, 0.5187, 0.8939], ["O", 0.7737, 0.8293, 0.297], ["O", 0.37, 0.4811, 0.1119], ["Lu", 0.4482, 0.4257, 0.7653]]}, "run_times": ["r²SCAN and HSE06 on the channel's crystal in our DFT code (4 atoms): 11 s on 16 vCPUs (Intel Xeon).", "melt, quench and vibrations of the glass with PET-MAD, 6 runs (100 atoms): 802 to 2,459 s each on 4 vCPUs (AMD EPYC, Intel Xeon).", "r²SCAN relaxation of the glass in our DFT code, 6 runs (100 atoms): 133 to 965 s each on 16 vCPUs (AMD EPYC, Intel Xeon).", "levels of the glass in our DFT code, once with HSE06 and twice with dielectric-dependent PBE0, 6 runs (100 atoms): 491 to 914 s each on 16 vCPUs (AMD EPYC).", "melt and quench of the insulator on the channel with PET-MAD, 10 runs (285 atoms): 1,176 to 3,725 s each on 16 vCPUs (AMD EPYC, Intel Xeon).", "r²SCAN relaxation of the stack in our DFT code, 10 runs (375 atoms): 430 to 641 s each on 16 vCPUs (AMD EPYC, Intel Xeon)."]}